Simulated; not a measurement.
{"formula": "SrPtGe", "space_group": "P2_13", "property": "vacancy", "of": {"defect": "Ge vacancy", "charge": 0}, "method": {"name": "r²SCAN supercell, relaxed in a fixed cell", "program": "dft", "known_error": "In 25 pure metals the vacancy's energy was 0.3 eV from the measured one on average and up to 1.1 eV off; no alloy or metallic compound was checked, and of magnetic compounds only two oxides, whose O vacancies were 0.3 and 0.9 eV too high."}, "notes": ["It is in a supercell of 48 atoms that repeats every 11.5 Å.", "In the compound the chemical potential of Ge is at most its element's, and wherever it is lower, the vacancy costs less by as much.", "The values leave out spin–orbit coupling."], "caution": "Some of these results are doubtful; see the notes after them.", "values": {"formation_energy_with_its_atom_put_in_its_element_eV": 2.6, "the_same_with_no_atom_moved_eV": 3.34, "element_as": "Ge (space group Fd-3m)", "change_of_net_moment_muB": 0.0}, "structure": {"cell": {"a": 6.627}, "sites": [["Sr", "4a", 0.1176, 0.1176, 0.1176], ["Pt", "4a", 0.8336, 0.8336, 0.8336], ["Ge", "4a", 0.4156, 0.4156, 0.4156]], "relaxed_in": "r²SCAN", "starting_structure": "a calculated one from the Materials Project"}, "ground_state": {"method": "r²SCAN", "program": "dft", "energy_above_hull_meV_per_atom": 0, "magnetic_order": "none"}, "notes_on_the_results": {"notes": ["The energy with no atom moved is rough, since it adds the gain by relaxing as found on the relaxation's coarser k-points.", "Relaxing moves the nearest atoms: 3 Pt by 0.74 Å inwards. The distances that shorten by 0.4 Å or more, to under 3.6 Å, are 3 Pt–Pt from 4.13 to 2.84 Å and 3 Pt–Sr from 3.92 to 3.50 Å.", "The final run's finer k-points raised the vacancy's energy by 0.11 eV, which is included. One Sr lies 6.4 Å away, about as far as the supercell reaches, yet its bond to one Ge, which is 4.1 Å from the defect, goes from 3.38 to 3.53 Å. So the distortion may be that of the defect and its copies together, and a lone one's may differ. A learned potential (PET-OMat) gave DFT its first guess, and found no other low minimum by pushing the atoms around this vacancy. From the undistorted crystal, DFT reached the same energy."]}, "run_times": {"this_property": ["The learned potential PET-OMat, relaxations of a supercell with a vacancy (47 atoms, 1 defect position): 39 s on 16 vCPUs (AMD EPYC).", "r²SCAN relaxation in a fixed cell, 3 runs (3×3×3 k-mesh): from 39 s (47 atoms, 4 steps) to 67 s (47 atoms, 9 steps) on 16 vCPUs (AMD EPYC), summing to 2.6 min.", "r²SCAN single point, 6 runs (47 atoms): from 26 s (3×3×3 k-mesh) to 91 s (5×5×5 k-mesh) on 16 vCPUs (AMD EPYC), summing to 6.2 min.", "r²SCAN single point, 2 runs (12 atoms): 9 s (108 k-points) and 26 s (500 k-points) on 4 vCPUs (AMD EPYC).", "Together these used 2.6 vCPU-hours.", "Its runs, timed or not, include those on the perfect crystal, but not any shared ones behind its element's energy."]}}